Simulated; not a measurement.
{"formula": "Na2Ca3Al2F14", "space_group": "I2_13", "property": "orbital make-up of the electronic states", "method": {"name": "r²SCAN, with Löwdin's projections of the states", "program": "our DFT code", "known_error": "In our tests on 61 crystals, our DFT code and VASP agreed within 0.05 eV on a centre and 1 point on a share nine times in ten, but another choice of orbitals often changes a share by 10 to 60% of itself, and typically moves a centre by 0.1 eV, or by 0.3 for an early metal's d and 0.7 for a metal's p."}, "notes": ["Our DFT code projects the states on free atoms' orbitals, made orthogonal by Löwdin's method, and our own script averages over energy, so counts and shares are approximate.", "A shell's centre is the mean energy of the middle 80% of its filled states, over all its element's atoms, and its marks are the means around their 10% and 90% points. Its count includes its share of the bonds, so a formally empty shell has one too.", "What a shell has below the lowest energy that is counted, as in the 2s bands of N, O and F, is left out, so its count can be short.", "Energies are from the valence-band top, and states are counted down to −12 eV. A shell may have gaps between its marks, so its centre is a mean and needn't be a level. Weight in a distant band can pull a mark far out, and the centre too.", "The shares of the highest filled and the lowest empty state are means over any states that are degenerate with them. Those within 0.3 eV can differ, since a flatter band nearby can outweigh that state.", "The empty d shell of Ca is projected on for the shares, and not for the counts.", "The d shell of Ca is wide enough to take in part of the neighbours' states, so its weight in the filled states can be too high.", "The remaining notes are on the crystal's structure and ground state.", "The gap of a halide in r²SCAN is typically 25 to 35% too narrow, by our tests."], "caution": "Some of these results are doubtful; see the notes after them.", "structure": {"cell": {"a": 10.201}, "sites": [["Na", "8a", 0.0844, 0.0844, 0.0844], ["Ca", "12b", 0.4663, 0, 0.25], ["Al", "8a", 0.2472, 0.2472, 0.2472], ["F", "8a", 0.4605, 0.4605, 0.4605], ["F", "24c", 0.1194, 0.136, 0.3058], ["F", "24c", 0.1364, 0.3631, 0.8142]], "relaxed_in": "r²SCAN", "starting_structure": "a measured one from the Crystallography Open Database"}, "values": {"filled_shells": {"Al 3p": {"electrons_per_atom": 0.5, "centre_eV": -2.73, "lower_mark_eV": -3.0, "upper_mark_eV": -1.5}, "F 2p": {"electrons_per_atom": 5.7, "centre_eV": -1.27, "lower_mark_eV": -3.0, "upper_mark_eV": -0.2}}, "shares_within_0.3_eV_of_the_valence_band_top_percent": {"F 2p": 98, "Ca 3d": 1, "the rest": 1}, "shares_within_0.3_eV_of_the_conduction_band_bottom_percent": {"Ca 3d": 2, "F 2p": 1, "Al 3p": 1, "the rest": 96}, "shares_of_the_highest_filled_state_percent": {"F 2p": 98, "Ca 3d": 1, "the rest": 1}, "shares_of_the_lowest_empty_state_percent": {"Ca 3d": 2, "the rest": 98}}, "ground_state": {"method": "r²SCAN", "program": "our DFT code", "energy_above_hull_meV_per_atom": 0, "magnetic_order": "none"}, "notes_on_the_results": {"notes": ["The rest of the states lies in shells that aren't named, such as most elements' outer s, or in no orbital, as between the atoms. At the conduction-band bottom it is so large that the named shells are a poor description. Most metals' empty p shells aren't projected on, so their neighbours' counts and shares take in part of that weight."]}, "run_times": {"this_property": ["Our DFT code, r²SCAN single point with density of states, 2 runs (42 atoms, 4×4×4 k-mesh, 8×8×8 k-mesh for the density of states): 48 to 79 s each on 16 vCPUs (AMD EPYC).", "Of these, the runs added for the analysis of the shells (methods run: r²SCAN) used 21 vCPU-minutes.", "Of these, the runs added for the analysis of the band edges (methods run: r²SCAN) used 13 vCPU-minutes.", "A calculation may also rest on runs that weren't added for it."]}}